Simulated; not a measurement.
{"formula": "C9H6FeO8", "space_group": "P-1", "property": "spin–orbit splittings at the band edges", "method": {"name": "r²SCAN with spin–orbit coupling", "program": "dft", "known_error": "In our tests on 11 semiconductors with no atom heavier than tellurium, r²SCAN's split-off energies were typically 5% under the measured ones (in Carrier and Wei, arXiv:cond-mat/0403409), while its gaps are usually too narrow, and its spin splittings have had only one test against measurement (Sakano et al., arXiv:1205.3005)."}, "notes": ["The bands, and so the gap, were made self-consistent with spin–orbit coupling, with no atom moved.", "The crystal has an inversion, which with time reversal keeps every level twofold, so no band's spins are split.", "Coordinates of k are in the reciprocal axes of the conventional cell.", "The remaining notes are on the crystal's structure and ground state.", "In a crystal of molecules, the gap in r²SCAN+rVV10 was typically 35 to 45% narrower than by G₀W₀ in our tests."], "values": {"r²SCAN_gap_without_the_coupling_eV": 2.52, "r²SCAN_gap_with_the_coupling_eV": 2.52, "valence_top_at": "Γ", "conduction_bottom_at": "zone-boundary point k = (0.5, 0.5, 0)", "valence_spin_splitting_meV": 0, "valence_spin_splitting_coefficient_α_eV_Å": 0, "conduction_spin_splitting_meV": 0, "conduction_spin_splitting_coefficient_α_eV_Å": 0}, "structure": {"cell": {"a": 6.255, "b": 8.768, "c": 10.571, "alpha": 86.94, "beta": 89.04, "gamma": 68.75}, "sites": [["Fe", "2i", 0.159, 0.2203, 0.321], ["H", "2i", 0.0518, 0.8096, 0.0674], ["H", "2i", 0.1286, 0.1616, 0.7961], ["H", "2i", 0.2064, 0.0139, 0.9265], ["H", "2i", 0.401, 0.5658, 0.1118], ["H", "2i", 0.4478, 0.5921, 0.2765], ["H", "2i", 0.4895, 0.2852, 0.8438], ["C", "2i", -0.002, 0.7896, 0.5363], ["C", "2i", 0.0459, 0.8825, 0.7553], ["C", "2i", 0.0641, 0.1008, 0.8719], ["C", "2i", 0.0898, 0.5544, 0.7143], ["C", "2i", 0.2488, 0.5262, 0.8322], ["C", "2i", 0.2597, 0.2362, 0.161], ["C", "2i", 0.3244, 0.3249, 0.3921], ["C", "2i", 0.3807, 0.0223, 0.3498], ["C", "2i", 0.4891, 0.4083, 0.8201], ["O", "2i", 0.072, 0.9831, 0.1817], ["O", "2i", 0.0979, 0.8025, 0.4479], ["O", "2i", 0.11, 0.4344, 0.6579], ["O", "2i", 0.1629, 0.5862, 0.9296], ["O", "2i", 0.2531, 0.834, 0.7462], ["O", "2i", 0.3427, 0.2315, 0.0639], ["O", "2i", 0.4249, 0.3914, 0.4391], ["O", "2i", 0.4749, 0.1005, 0.63]], "relaxed_in": "r²SCAN+rVV10", "starting_structure": "a measured one from the Crystallography Open Database"}, "ground_state": {"method": "r²SCAN+rVV10", "program": "dft", "energy_above_hull_meV_per_atom": 334, "magnetic_order": "none"}, "notes_on_the_results": {"notes": ["Without the coupling, neither edge is a threefold level that lies clear of the other bands, so no split-off energy is given."]}, "run_times": {"this_property": ["r²SCAN single point, 2 runs (48 atoms): 8 s (24 k-points) and 19 s (80 k-points) on 16 vCPUs (AMD EPYC).", "r²SCAN single point with band energies, 3 runs (48 atoms, 24 k-points): from 7 s (bands at 15 k-points) to 12 s (bands at 40 k-points) on 16 vCPUs (AMD EPYC), summing to 29 s.", "r²SCAN+SOC single point with band energies (48 atoms, 24 k-points, with a search for the band edges over many further k-points): 23 s on 16 vCPUs (AMD EPYC).", "Together these used 21 vCPU-minutes."]}}